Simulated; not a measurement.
{"series": "surface segregation, as the crystal changes (dopant: Ge; face: (001)-2×1; cover: H)", "what_changes": "the crystal", "about": "These values are gathered from the members' own records, and the series may have further members that aren't given here. A pair of members is compared in the methods that have both. The methods disagree on it if two put it in opposite orders, each by more than any stated margin, and it's otherwise too close to tell if one is within that margin. Signs are counted likewise. A percentage is null where the mean size is within the margin. Agreement between methods doesn't show that they're right.", "quantities": [{"quantity": "the segregation energy from a deep layer to the lowest site in the outermost layer of the atoms that it replaces, with any cover left in place, in eV", "methods_and_checks": ["Plane-wave PAW DFT on slabs in the DFT code, with no zero-point terms. The structures were relaxed with r²SCAN+rVV10, and any other method is a single point on those. This sort of step missed our check against measurements. Against 6 measured segregation enthalpies on Si(001) and Ge(001), r²SCAN+rVV10 was off by 0.29 eV on average (53% of their mean size), and too low in 4. On the same structures the error was 0.30 eV (53%) in HSE06-D3(BJ), 0.26 eV (47%) in rev-vdW-DF2, 0.28 eV (51%) in RPBE. Of 9 differences over 0.3 eV between those cases, r²SCAN+rVV10 had the right sign in 8, and was off by 0.39 eV (72%) on average. The references are all one laboratory's, from growth that may not have reached equilibrium, and no compound was checked. RPBE has no dispersion term, so can put a state that dispersion binds, as it does a large adsorbed molecule, far too high. The methods' agreement is therefore also counted without it. "], "members": [{"member": "Si", "r²SCAN+rVV10": 0.09, "HSE06-D3(BJ)": 0.09, "rev-vdW-DF2": 0.08, "RPBE": 0.07, "ωB97M-V": 0.11}, {"member": "diamond", "r²SCAN+rVV10": -4.64, "HSE06-D3(BJ)": -4.43, "rev-vdW-DF2": -4.66, "RPBE": -4.62, "ωB97M-V": -4.64}], "agreement": {"margin": 0.03, "all methods but RPBE": {"on_each_member's_sign": {"agree": 2, "disagree": 0}, "on_each_pair's_order": {"agree": 1, "disagree": 0}}, "all methods": {"on_each_member's_sign": {"agree": 2, "disagree": 0}, "on_each_pair's_order": {"agree": 1, "disagree": 0}}, "HSE06-D3(BJ) against r²SCAN+rVV10": {"on_each_member's_sign": {"agree": 2, "disagree": 0}, "on_each_pair's_order": {"agree": 1, "disagree": 0}, "mean_difference": 0.105, "mean_absolute_difference_as_percent_of_the_mean_size": 4.4, "mean_absolute_difference_in_changes_between_members_as_percent_of_their_mean_size": 4.4}, "rev-vdW-DF2 against r²SCAN+rVV10": {"on_each_member's_sign": {"agree": 2, "disagree": 0}, "on_each_pair's_order": {"agree": 1, "disagree": 0}, "mean_difference": -0.015, "mean_absolute_difference_as_percent_of_the_mean_size": 0.6, "mean_absolute_difference_in_changes_between_members_as_percent_of_their_mean_size": 0.2}, "ωB97M-V against r²SCAN+rVV10": {"on_each_member's_sign": {"agree": 2, "disagree": 0}, "on_each_pair's_order": {"agree": 1, "disagree": 0}, "mean_difference": 0.01, "mean_absolute_difference_as_percent_of_the_mean_size": 0.4, "mean_absolute_difference_in_changes_between_members_as_percent_of_their_mean_size": 0.4}, "RPBE against r²SCAN+rVV10": {"on_each_member's_sign": {"agree": 2, "disagree": 0}, "on_each_pair's_order": {"agree": 1, "disagree": 0}, "mean_difference": 0.0, "mean_absolute_difference_as_percent_of_the_mean_size": 0.8, "mean_absolute_difference_in_changes_between_members_as_percent_of_their_mean_size": 0.8}}}, {"quantity": "the segregation energy from a deep layer to the lowest site in the second outermost layer of the atoms that it replaces, with any cover left in place, in eV", "methods_and_checks": ["Plane-wave PAW DFT on slabs in the DFT code, with no zero-point terms. The structures were relaxed with r²SCAN+rVV10, and any other method is a single point on those. This sort of step missed our check against measurements. Against 6 measured segregation enthalpies on Si(001) and Ge(001), r²SCAN+rVV10 was off by 0.29 eV on average (53% of their mean size), and too low in 4. On the same structures the error was 0.30 eV (53%) in HSE06-D3(BJ), 0.26 eV (47%) in rev-vdW-DF2, 0.28 eV (51%) in RPBE. Of 9 differences over 0.3 eV between those cases, r²SCAN+rVV10 had the right sign in 8, and was off by 0.39 eV (72%) on average. The references are all one laboratory's, from growth that may not have reached equilibrium, and no compound was checked. RPBE has no dispersion term, so can put a state that dispersion binds, as it does a large adsorbed molecule, far too high. The methods' agreement is therefore also counted without it. "], "members": [{"member": "Si", "r²SCAN+rVV10": -0.02, "HSE06-D3(BJ)": -0.02, "rev-vdW-DF2": -0.03, "RPBE": -0.02, "ωB97M-V": -0.02}, {"member": "diamond", "r²SCAN+rVV10": -2.92, "HSE06-D3(BJ)": -2.79, "rev-vdW-DF2": -2.87, "RPBE": -2.81, "ωB97M-V": -2.91}], "agreement": {"margin": 0.03, "all methods but RPBE": {"on_each_member's_sign": {"agree": 1, "disagree": 0, "too_close_to_tell": 1}, "on_each_pair's_order": {"agree": 1, "disagree": 0}}, "all methods": {"on_each_member's_sign": {"agree": 1, "disagree": 0, "too_close_to_tell": 1}, "on_each_pair's_order": {"agree": 1, "disagree": 0}}, "HSE06-D3(BJ) against r²SCAN+rVV10": {"on_each_member's_sign": {"agree": 1, "disagree": 0, "too_close_to_tell": 1}, "on_each_pair's_order": {"agree": 1, "disagree": 0}, "mean_difference": 0.065, "mean_absolute_difference_as_percent_of_the_mean_size": 4.4, "mean_absolute_difference_in_changes_between_members_as_percent_of_their_mean_size": 4.5}, "rev-vdW-DF2 against r²SCAN+rVV10": {"on_each_member's_sign": {"agree": 1, "disagree": 0, "too_close_to_tell": 1}, "on_each_pair's_order": {"agree": 1, "disagree": 0}, "mean_difference": 0.02, "mean_absolute_difference_as_percent_of_the_mean_size": 2.0, "mean_absolute_difference_in_changes_between_members_as_percent_of_their_mean_size": 2.1}, "ωB97M-V against r²SCAN+rVV10": {"on_each_member's_sign": {"agree": 1, "disagree": 0, "too_close_to_tell": 1}, "on_each_pair's_order": {"agree": 1, "disagree": 0}, "mean_difference": 0.005, "mean_absolute_difference_as_percent_of_the_mean_size": 0.3, "mean_absolute_difference_in_changes_between_members_as_percent_of_their_mean_size": 0.3}, "RPBE against r²SCAN+rVV10": {"on_each_member's_sign": {"agree": 1, "disagree": 0, "too_close_to_tell": 1}, "on_each_pair's_order": {"agree": 1, "disagree": 0}, "mean_difference": 0.055, "mean_absolute_difference_as_percent_of_the_mean_size": 3.7, "mean_absolute_difference_in_changes_between_members_as_percent_of_their_mean_size": 3.8}}}]}